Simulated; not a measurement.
{"formula": "Bi2MnTe4", "space_group": "R-3m", "property": "the electronic and static permittivities, Born charges and optical vibrations at Γ", "method": {"name": "the dielectric response, starting from the crystal as relaxed in r²SCAN0", "program": "our DFT code", "as_run": ["A magnet's response isn't set up here in r²SCAN0, so the crystal was relaxed again in r²SCAN+rVV10. Its cell is then 3.2% smaller, and its gap on the k-mesh is 0.96 eV."], "in_general": "Perturbation theory gives the electronic permittivity and, except in most magnets, the Born charges. Where it can't take the ground state's functional, another stands in. Harmonic vibrations give the ions' part. Against measurements, r²SCAN's electronic permittivity was typically 5% off (HSE06's 2%), at worst 31% high or 66% low, and the top frequency 3%. Across 120 crystals, r²SCAN's static permittivity was typically 4% off below 20, and 21% above. Our DFT code gives the electrons' response and force constants. A repeat uses VASP. Our own scripts take slopes where runs give only forces or Berry phases, impose symmetry and sum rules, find the modes, and apply Gonze and Lee's formulas."}, "caution": "Some of these results are doubtful; see the notes after them.", "structure": {"cell": {"a": 4.332, "c": 42.663}, "sites": [["Bi", "6c", 0, 0, 0.4202], ["Mn", "3a", 0, 0, 0], ["Te", "6c", 0, 0, 0.1266], ["Te", "6c", 0, 0, 0.2962]], "relaxed_in": "r²SCAN0", "starting_structure": "a measured one from the Crystallography Open Database"}, "values": {"electronic_permittivity": null, "static_permittivity": null, "refractive_index": null, "birefringence": null, "lowest_optical_vibration_at_Γ_in_cm⁻¹": null, "highest_vibration_at_Γ_without_the_longitudinal_shift_in_cm⁻¹": null, "highest_vibration_at_Γ_with_the_longitudinal_shift_in_cm⁻¹": null}, "notes_on_the_results": {"notes": ["A magnet's response isn't set up here in r²SCAN0, so the crystal was relaxed again in r²SCAN+rVV10. Its cell is then 3.2% smaller, and its gap on the k-mesh is 0.96 eV.", "This tool's values are printed only as calculated, and are too unsure to count as results. The response to a field didn't converge with the k-points of our usual mesh, and a run on a finer one gave no result. Our DFT code puts the error of ε∞ at 2.2.", "Our DFT code calculated the vibrations at Γ and the Born charges in r²SCAN+rVV10, from the forces and the Berry phases with atoms moved, for the relaxed crystal, in its magnetic order. Perturbation theory here doesn't take that functional with spin, so the electronic permittivity is PBEsol+U's, on the same structure. HSE06 gave no electronic permittivity. The response to a field didn't converge with the k-points of our usual mesh, and no finer one was run. So PBEsol stood in, with a U of 3.9 eV on Mn. In our tests PBEsol+U's value was 8 to 34% above HSE06's in seven magnets, so it doesn't compare well with another crystal's in HSE06.", "Electronic permittivity ε∞, with the ions held: 23.01 in the plane of a and b and 18.50 along c, with a mean of 21.51. Well below the gap and above the vibrations, the mean gives a refractive index of 4.637, and the birefringence is 0.495, with the lower index for a field along c.", "Born charges in e, as means over directions: Bi +5.08 (principal values +2.78, +6.23 and +6.23), Mn +3.55 (principal values +2.97, +3.84 and +3.84), Te1 −2.76 (principal values −3.67, −3.67 and −0.93), Te2 −4.10 (principal values −4.48, −4.48 and −3.33).", "Static permittivity, with the ions free and the cell held: 66.4 in the plane of a and b and 24.7 along c, with a mean of 52.5. Of the 31.0 that the ions add to the mean, 16.2 comes from the vibration at 55 cm⁻¹ (kinetic energy 55% Te and 36% Bi) and 11.6 from that at 94 cm⁻¹ (60% Te, 24% Mn and 16% Bi). The polar vibrations' mean frequency, weighted by what each adds and taken over inverse squares, is 67 cm⁻¹.", "Optical vibrations at Γ, without the longitudinal shift, in cm⁻¹: 29 (×2), 47, 55* (×2), 71 (×2), 86*, 94* (×2), 109 (×2), 121, 128* (×2), 137*, 153, 157*. Those marked * are infrared-active. The lowest one's kinetic energy is 66% Bi and 34% Te, and the highest one's 50% Mn, 27% Te and 23% Bi. With the field that a long polar wave brings, the highest frequency in any direction is 160 cm⁻¹, and that vibration's kinetic energy is 76% Mn and 18% Te.", "For comparison, the crystal was relaxed again and calculated wholly in PBEsol, with a U of 3.9 eV on Mn, without dispersion forces. Its volume there is 2.6% smaller. That gives a mean electronic permittivity of 25.19 and a static one of 58.1, with the lowest vibration at 31 cm⁻¹."], "on_the_method": {"caveats": ["This tool's values are printed only as calculated, and are too unsure to count as results.", "Our DFT code calculated the vibrations at Γ and the Born charges in r²SCAN+rVV10, from the forces and the Berry phases with atoms moved, for the relaxed crystal, in its magnetic order. Perturbation theory here doesn't take that functional with spin, so the electronic permittivity is PBEsol+U's, on the same structure. HSE06 gave no electronic permittivity. The response to a field didn't converge with the k-points of our usual mesh, and no finer one was run. So PBEsol stood in, with a U of 3.9 eV on Mn. In our tests PBEsol+U's value was 8 to 34% above HSE06's in seven magnets, so it doesn't compare well with another crystal's in HSE06."]}}, "run_times": {"this_calculation": ["Our DFT code, r²SCAN+rVV10 single point (14 atoms, 49 k-points, spin-polarised): 41 s on 4 vCPUs (AMD EPYC).", "Our DFT code, r²SCAN+rVV10 single point (14 atoms, 200 k-points, spin-polarised): 26 s on 16 vCPUs (AMD EPYC).", "Our DFT code, r²SCAN+rVV10 relaxation, 3 runs (14 atoms, spin-polarised): from 24 s (100 k-points, 2 steps) to 86 s (49 k-points, 10 steps) on 16 vCPUs, summing to 2.4 min.", "Our DFT code, r²SCAN+rVV10 single point with band energies, 3 runs (14 atoms, 100 k-points, spin-polarised): from 34 s (bands at 58 k-points) to 42 s (bands at 32 k-points) on 16 vCPUs, summing to 1.9 min.", "Our DFT code, r²SCAN+rVV10 finite-difference Γ-point phonons with their ground state (14 atoms, 49 k-points, spin-polarised): 8.6 min on 16 vCPUs (AMD EPYC).", "Our DFT code, r²SCAN+rVV10 single point with Berry-phase polarisation, 8 runs (14 atoms, 9×9×9 k-mesh, spin-polarised): 8.2 to 20 min each on 32 vCPUs, summing to 2.0 h.", "Our DFT code, HSE06 single point (14 atoms, 25 k-points, spin-polarised): 2.1 min on 16 vCPUs (AMD EPYC).", "Our DFT code, HSE06 DFPT permittivity and Born charges with their ground state (14 atoms, 25 k-points, spin-polarised): 2.0 h on 32 vCPUs (Intel Xeon).", "Our DFT code, PBEsol+U single point, 2 runs (14 atoms, spin-polarised): 23 s (100 k-points) and 25 s (49 k-points) on 4 vCPUs (Intel Xeon).", "Our DFT code, PBEsol+U single point (14 atoms, 200 k-points, spin-polarised): 20 s on 16 vCPUs (Intel Xeon).", "Our DFT code, PBEsol+U single point with band energies, 4 runs (14 atoms, 100 k-points, spin-polarised): from 13 s (bands at 26 k-points) to 27 s (bands at 27 k-points) on 16 vCPUs, summing to 86 s.", "Our DFT code, PBEsol+U single point with band energies (14 atoms, 100 k-points, bands at 6 k-points, spin-polarised): 26 s on 4 vCPUs (Intel Xeon).", "Our DFT code, PBEsol+U DFPT permittivity and Born charges with their ground state, 2 runs (14 atoms, spin-polarised): 17 min (392 k-points) and 37 min (100 k-points, 576-point k-mesh for the field's response in a reduced basis) on 32 vCPUs.", "Our DFT code, PBEsol+U relaxation, 2 runs (14 atoms, spin-polarised): 16 s (100 k-points, 3 steps) and 42 s (49 k-points, 9 steps) on 16 vCPUs (AMD EPYC).", "Our DFT code, PBEsol+U DFPT Γ-point phonons, permittivity and Born charges with their ground state (14 atoms, 100 k-points, spin-polarised): 72 min on 32 vCPUs (Intel Xeon).", "Together these used 198 vCPU-hours."]}}